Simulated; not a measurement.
{"formula": "NdRe2", "space_group": "P6_3/mmc", "property": "surface energy and work function", "of": {"face": "(1 0 -1 1)", "termination": "half a plane of Re, with NdRe at 0.41 Å beneath it as cut"}, "method": {"name": "r²SCAN on a slab", "program": "our DFT code", "known_error": "In our r²SCAN tests, work functions were 0.2 eV too low on average and up to 0.7 (37 faces of 16 crystals), and five elements' mean surface energies within 21% of measurement; compounds' are untested."}, "notes": ["The surface stress is rough: in our test on one face of a metal, it went from 0.8 to 1.9 N/m with the mesh and the thickness.", "The cut leaves half of one plane on each side, and a face that ends in a whole plane can have very different values.", "The slab is bare and stoichiometric. A learned potential (PET-OMat) chose its cut and starting positions, from which r²SCAN relaxed it. A reconstruction may have been missed, and no other thickness was tried.", "The values leave out spin–orbit coupling.", "The remaining notes are on the crystal's structure and ground state.", "Nd is calculated as trivalent, with its 4f electrons held in the core, so their moment and levels are left out. Its PAW file is pslibrary's, regenerated with an added f projector that was set by agreement with VASP.", "The ground state's values with spin–orbit coupling are our DFT code's without it, plus the changes that VASP finds in r²SCAN, since our DFT code can't add it with our PAW files that hold 4f electrons in the core."], "values": {"surface_energy_J_per_m2": 1.92, "work_function_eV": 2.78, "tensile_surface_stress_averaged_over_directions_N_per_m": 2.3, "outer_atoms_move_out_from_slab_middle_A": {"Re": -0.3}}, "structure": {"cell": {"a": 5.497, "c": 8.908}, "sites": [["Nd", "4f", "1/3", "2/3", 0.0622], ["Re", "2a", 0, 0, 0], ["Re", "6h", 0.8303, 0.6606, 0.25]], "relaxed_in": "r²SCAN", "starting_structure": "a calculated one from the Materials Project", "slab": {"atoms": 72, "thickness_A": 12.6, "surface_cell": {"a": 10.47, "b": 10.99, "gamma": 105.2}}}, "ground_state": {"method": "r²SCAN", "program": "our DFT code", "energy_above_hull_meV_per_atom": 21, "magnetic_order_without_4f_moments": "none"}, "notes_on_the_results": {"notes": ["The cut breaks 30.6 Nd–Re (3.22 Å), 16.2 Re–Re (2.75 to 2.80 Å) and 9.0 Nd–Nd (3.35 to 3.36 Å) bonds per nm², for the two new faces together.", "Another cut of this face gives 1.96 J/m², as the mean of its two sides."]}, "run_times": {"this_property": ["The learned potential PET-OMat, first guess at the structure, which DFT may not use (12 atoms): 10 s on 4 vCPUs (AMD EPYC).", "The learned potential PET-OMat, screening and relaxations of candidate slabs, 3 runs (at most 112 atoms): from 75 s (1 face) to 6.6 min (12 faces) on 16 vCPUs (AMD EPYC), summing to 9.2 min.", "Our DFT code, r²SCAN relaxation in a fixed cell, 5 runs (cell with vacuum): from 22 s (24 atoms, 49 k-points, 5 steps) to 8.9 min (72 atoms, 16 k-points, 13 steps) on 16 vCPUs, summing to 13 min.", "Our DFT code, r²SCAN single point, 9 runs: from 21 s (24 atoms, 100 k-points, cell with vacuum) to 3.0 min (72 atoms, 30 k-points, cell with vacuum) on 16 vCPUs (AMD EPYC), summing to 9.8 min.", "Our DFT code, r²SCAN single point (12 atoms, 800 k-points): 21 s on 4 vCPUs (AMD EPYC).", "Together these used 8.5 vCPU-hours.", "These runs were for 5 cuts of its faces together."]}}